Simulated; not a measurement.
{"formula": "RbGdMnSe3", "space_group": "Cmcm", "property": "altermagnetism and spin splitting", "method": {"name": "r²SCAN+rVV10", "program": "dft", "known_error": "Its classing of a given order agreed with a second analysis for all 137 antiferromagnets in our tests, so it is as sure as the calculated order and structure."}, "notes": ["These values belong to the calculated collinear order, which may well not be the real one, and another order would have others.", "The remaining notes are on the crystal's structure and ground state.", "Without a U, the gap in r²SCAN+rVV10 of a compound with moments on an open d shell can be several times too narrow.", "r²SCAN+rVV10 can choose the wrong magnetic order, or give one to a crystal that really has none."], "caution": "The crystal's structure or ground state is in some doubt; see the notes after the results.", "values": {"is_altermagnet": false, "largest_spin_moment_within_a_sphere_μB": 6.99, "best_other_order_less_best_altermagnet_meV_per_magnetic_atom": -14}, "structure": {"cell": {"a": 4.195, "b": 14.967, "c": 11.08}, "sites": [["Rb", "4c", 0, 0.2581, 0.25], ["Gd", "4a", 0, 0, 0], ["Mn", "4c", 0, 0.539, 0.25], ["Se", "4c", 0, 0.9409, 0.25], ["Se", "8f", 0, 0.374, 0.5597]], "relaxed_in": "r²SCAN+rVV10", "starting_structure": "a calculated one from the Open Quantum Materials Database"}, "ground_state": {"method": "r²SCAN+rVV10", "program": "dft", "energy_above_hull_meV_per_atom": 0, "magnetic_order": "antiferromagnetic"}, "notes_on_the_results": {"notes": ["In the calculated order, Mn spins are opposed in all of the Mn–Mn pairs at 4.20 Å and in none at 5.66 Å. In the calculated order, Gd spins are opposed in all of the Gd–Gd pairs at 4.20 Å and in all at 5.54 Å. The real crystal's pattern can be another.", "It isn't an altermagnet, since a translation takes one spin's atoms to the other's, which makes the two spins' bands the same at every k-point. Of the orders that were searched, the best altermagnet lies 14 meV per Gd or Mn atom higher. That compares the best order of each sort on the structure and k-points of the search's rougher runs, and so leaves out what each gains by relaxing.", "The remaining notes are on the crystal's structure and ground state.", "In its magnetic order, a distortion shifts atoms by up to 0.01 Å, which is averaged out in the structure that is given."]}}